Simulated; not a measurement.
{"formula": "Rb3Ca2PbBr9", "space_group": "P-3m1", "property": "refractive index and optical absorption", "method": {"name": "r²SCAN+rVV10 by independent particles, moved to HSE06's gap, without excitons, local fields, phonons or spin–orbit coupling", "program": "dft", "known_error": "In our tests on 54 crystals with direct gaps over 1.2 eV, it missed the refractive index measured below the gap by 3% on average, while Abbe numbers were about a quarter too high, and absorption near the edge was often only half the measured."}, "notes": ["If p, d or f levels of Pb form a band edge, spin–orbit coupling mixes them, which can shrink the spread between polarisations.", "The onsets share the error of HSE06's gap. In our tests on ten halides of Tl or Pb, HSE06 without spin–orbit coupling missed the measured gap by 0.3 eV on average, either way.", "In our tests on five halides of Tl or Pb, HSE06's gap with the coupling was 0.4 to 1.0 eV narrower than the measured one.", "The remaining notes are on the crystal's structure and ground state.", "Without spin–orbit coupling, the gap in r²SCAN+rVV10 of a halide of Tl or Pb is typically about 10% too narrow.", "With spin–orbit coupling a gap in r²SCAN+rVV10 is usually too narrow, so it needn't be nearer the real one than the gap without."], "caution": "Some of these results are doubtful; see the notes after them.", "values": {"refractive_index_at_long_wavelengths": 1.78, "electronic_permittivity": 3.16, "refractive_index_at_589_nm": 1.82, "birefringence_at_long_wavelengths": 0.002, "birefringence_at_589_nm": 0.002, "abbe_number": 25, "onset_of_direct_absorption_at_1_per_μm_eV": 5.06, "onset_above_band_gap_eV": 0.23, "onset_of_direct_absorption_at_10_per_μm_eV": 5.14, "direct_absorption_at_589_nm_per_μm": 0, "efficiency_of_an_ideal_solar_cell_0.5_μm_thick_by_direct_absorption_percent": 0.0}, "structure": {"cell": {"a": 8.078, "c": 9.913}, "sites": [["Rb", "1a", 0, 0, 0], ["Rb", "2d", "1/3", "2/3", 0.3334], ["Ca", "2d", "1/3", "2/3", 0.8405], ["Pb", "1b", 0, 0, 0.5], ["Br", "3e", 0.5, 0, 0], ["Br", "6i", 0.1704, 0.8296, 0.6731]], "relaxed_in": "r²SCAN+rVV10", "starting_structure": "a calculated one from the Alexandria database"}, "ground_state": {"method": "r²SCAN+rVV10", "program": "dft", "energy_above_hull_meV_per_atom": 63, "magnetic_order": "none"}, "notes_on_the_results": {"notes": ["Every transition is moved up by 0.45 eV, which makes the least direct gap 4.99 eV, as in HSE06. The band gap in HSE06 is 4.83 eV, and without phonons nothing is absorbed between the two.", "The transition across r²SCAN+rVV10's least direct gap, at A, is allowed: its Kane energy 2|p|²/m is 1.31 eV, as a mean over polarisations (0.00 across c and 3.9 along c).", "Some polarisation reaches 1 per μm at 5.00 eV, and at 5.09 eV all of them do, a spread of 0.09 eV. By axis, it is first reached at 5.09 eV across c and 5.00 eV along c.", "Up to 12 eV, the mean ε₂, smoothed by 0.1 eV, has peaks of 3.5 at 5.8 eV, 5.6 at 6.9 eV, 4.2 at 8.5 eV and 3.3 at 9.7 eV.", "Spin–orbit coupling, which is left out, narrows the least direct gap by 0.78 eV, and may move the onsets by as much."]}, "run_times": {"this_property": ["HSE06 single point with band energies (15 atoms, 18 k-points, bands at 3 k-points): 21 s on 16 vCPUs (Intel Xeon).", "r²SCAN+rVV10 single point with independent-particle optics (15 atoms, 36 k-points, 167 bands, k·p interpolation between the k-points): 2.2 min on 4 vCPUs (Intel Xeon).", "r²SCAN+rVV10 single point with independent-particle optics (15 atoms, 36 k-points, 1 k-point for the optics, 60 empty bands): 53 s on 4 vCPUs (Intel Xeon).", "Together these used 18 vCPU-minutes."]}}